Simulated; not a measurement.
{"formula": "TiTaMnRu", "space_group": "F-43m", "property": "relaxed structure and formation energy", "method": {"name": "r²SCAN", "program": "dft", "known_error": "On alloys and other crystals with few anions or none in our tests, it missed measured formation enthalpies by 0.05 eV per atom and volumes by 1.5% on average. Its competing phases and elements may have used any of our builds. Put on one zero, their energies agreed within 0.13 meV per atom in nine of ten, but about one magnetic run in fifty ended in another state."}, "notes": ["A learned potential took the relaxation's first steps, and DFT finished it. No distortion of lower symmetry was looked for, except any that an order of spins or orbitals brings, so the crystal may be unstable against one.", "The values with spin–orbit coupling rest on a further run, with no atom moved. All the others leave it out.", "The hull is built from a list of measured and predicted phases of these elements, in the same method. Most of those were relaxed by a learned potential and then loosely by DFT, which in a few left the potential's cell as it was.", "In our tests the cohesive energies of 22 transition metals missed by 0.4 eV per atom on average, and a compound carries its elements' errors in proportion.", "The states at the Fermi level are averaged over about 0.1 eV.", "Our list of phases has no other structure of this formula, so none was compared."], "structure": {"cell": {"a": 6.126}, "sites": [["Ti", "4a", 0, 0, 0], ["Ta", "4b", 0.5, 0.5, 0.5], ["Mn", "4c", 0.25, 0.25, 0.25], ["Ru", "4d", 0.75, 0.75, 0.75]], "relaxed_in": "r²SCAN", "before_relaxation": {"source": "a calculated one from the Alexandria database", "space_group": "F-43m", "cell": {"a": 6.16}, "sites": [["Ti", "4a", 0, 0, 0], ["Ta", "4b", 0.5, 0.5, 0.5], ["Mn", "4c", 0.25, 0.25, 0.25], ["Ru", "4d", 0.75, 0.75, 0.75]]}}, "values": {"formation_energy_eV_per_atom": -0.427, "energy_above_hull_meV_per_atom": 57, "cohesive_energy_eV_per_atom": 5.97, "band_gap_eV": 0.0, "states_at_fermi_level_per_eV_per_atom": 0.25, "unenhanced_sommerfeld_coefficient_mJ_per_K2_per_mol_of_atoms": 0.59, "density_g_per_cm3": 11.12, "volume_Å3_per_atom": 14.37, "magnetic_order": "none", "formation_energy_with_spin_orbit_eV_per_atom": -0.433, "band_gap_with_spin_orbit_eV": 0.0, "states_at_fermi_level_with_spin_orbit_per_eV_per_atom": 0.24, "dimensions_of_bonding": 3, "is_polar": false, "nearest_neighbours_Å": {"Ta–Mn": 2.65, "Ti–Mn": 2.65, "Ti–Ru": 2.65}, "neighbours": {"Ti": "4 Mn at 2.65 Å, 4 Ru at 2.65 Å and 6 Ta at 3.06 Å", "Ta": "4 Mn at 2.65 Å, 4 Ru at 2.65 Å and 6 Ti at 3.06 Å", "Mn": "4 Ta at 2.65 Å, 4 Ti at 2.65 Å and 6 Ru at 3.06 Å", "Ru": "4 Ti at 2.65 Å, 4 Ta at 2.65 Å and 6 Mn at 3.06 Å"}, "lowest_mixture_of_other_formulas": [{"formula": "TaMn", "space_group": "Pm-3m", "share_of_atoms": 0.5, "formation_energy_eV_per_atom": -0.131, "structure_is_by_analogy": true}, {"formula": "TiRu", "space_group": "Pm-3m", "share_of_atoms": 0.5, "formation_energy_eV_per_atom": -0.839, "structure_is_from": "the Materials Project"}], "energy_above_that_mixture_meV_per_atom": 57}, "notes_on_the_results": {"notes": ["The formation energy is relative to ω-Ti (lower in r²SCAN than its usual form), bcc Ta, antiferromagnetic δ-Mn (lower in r²SCAN than its usual form) and hcp Ru.", "No lower state came from starting with parallel or opposed spins.", "Its electrons could fill whole bands, but these overlap the next by at least 0.75 eV."]}, "run_times": {"relaxation_and_ground_state": ["The learned potential PET-OMat, first guess at the structure, which DFT may not use (4 atoms): 7 s on 4 vCPUs (AMD EPYC).", "r²SCAN single point, 6 runs: from 5 s (4 atoms, 8×8×8 k-mesh, light settings) to 18 s (8 atoms, 256 k-points, spin-polarised, light settings) on 4 vCPUs (AMD EPYC), summing to 57 s.", "r²SCAN relaxation, 4 runs (4 atoms): from 9 s (9×9×9 k-mesh, 4 steps) to 19 s (8×8×8 k-mesh, spin-polarised, 6 steps) on 4 vCPUs (AMD EPYC), summing to 59 s.", "r²SCAN single point (4 atoms, 8×8×8 k-mesh, spin-polarised, light settings): 9 s on 4 vCPUs (AMD EPYC).", "r²SCAN single point with band energies (4 atoms, 9×9×9 k-mesh, bands at 132 k-points): 9 s on 4 vCPUs (AMD EPYC).", "r²SCAN single point with density of states (4 atoms, 13×13×13 k-mesh): 9 s on 4 vCPUs (AMD EPYC).", "r²SCAN+SOC single point with density of states (4 atoms, 13×13×13 k-mesh): 15 s on 16 vCPUs (Intel Xeon).", "Together these used 14 vCPU-minutes."]}}